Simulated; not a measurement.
{"series": "On HfF₄(100), a reagent hands one Cl to one Hf atom that has 1 already, and leaves with one of the surface's halogen atoms", "what_changes": "the reagent", "about": "These values are gathered from the members' own records, and the series may have further members that aren't given here. A pair of members is compared in the methods that have both. The methods disagree on it if two put it in opposite orders, each by more than any stated margin, and it's otherwise too close to tell if one is within that margin. Signs are counted likewise. A percentage is null where the mean size is within the margin. Agreement between methods doesn't show that they're right.", "quantities": [{"quantity": "the barrier from the lowest earlier minimum on the surface to the saddle, in eV", "methods_and_checks": ["A model of a step in thermal atomic layer etching. Materials and reagents are varied systematically, so this pair needn't be a known or workable etch. A star marks what is bound to the surface. Each gas is the one written molecule, though some would condense or form dimers, as those of Al and Ga do strongly. Plane-wave PAW DFT on slabs in the DFT code, with no zero-point terms. A learned potential proposed the structures, r²SCAN+rVV10 converged them, and any other method is a single point on those. This sort missed our check against the temperatures at which chlorosilanes begin to exchange Cl for F on fluoride powders, which tests only an order. Over 14 cases, the path's highest point over the free reagent in r²SCAN+rVV10 put 16 of 22 like pairs (73%) in the measured order, where the mark was 75% and chance gives 50%. No other reagent or sort of surface was tested. Si(CH₃)₄, which doesn't react, lay above SiCl₄ on 5 of the 5 fluorides that have both values, where the mark was 5 of 6. No single step's measured barrier was found. RPBE has no dispersion term, so can put a state that dispersion binds, as it does a large adsorbed molecule, far too high. The methods' agreement is therefore also counted without it. A search with twice the effort and another seed led DFT to a highest saddle or a product over 0.1 eV lower in 8 of 28 repeated cases (by up to 1.19 eV), and to another sort of outcome in 3. On bare oxides alone, it found a lower one in 4 of 7. "], "members": [{"member": "AlCl(CH₃)₂", "note": "F* + AlCl(CH₃)₂ → Cl* + AlF(CH₃)₂. Al goes to a terminal F that isn't bonded to that Hf atom. The Al–F bond is already made at the path's start, and its forming may have a barrier. In r²SCAN+rVV10 this path's own products lie 1.3 eV above the saddle. Its own record lists a doubt. Its saddle is very loose, or another motion's. ", "r²SCAN+rVV10": 0.81, "HSE06-D3(BJ)": 0.79, "rev-vdW-DF2": 0.72, "RPBE": 0.6, "ωB97M-V": 0.78}, {"member": "BCl₃", "note": "F* + BCl₃ → Cl* + BFCl₂. B goes to a bridging F of the same Hf atom. The path rises with no saddle."}, {"member": "SiCl₄", "note": "F* + SiCl₄ → Cl* + SiFCl₃. Si goes to a terminal F that isn't bonded to that Hf atom.", "r²SCAN+rVV10": 0.86, "HSE06-D3(BJ)": 0.9, "rev-vdW-DF2": 0.9, "RPBE": 1.14, "ωB97M-V": 0.88}, {"member": "TiCl₄", "note": "F* + TiCl₄ → Cl* + TiFCl₃. Ti goes to a terminal F that isn't bonded to that Hf atom. The Ti–F bond is already made at the path's start, and its forming may have a barrier. In r²SCAN+rVV10 this path's own products lie 0.9 eV above the saddle. Its own record lists a doubt. It counts from the gas bound at another site. Its saddle is very loose, or another motion's. ", "r²SCAN+rVV10": 0.42, "HSE06-D3(BJ)": 0.43, "rev-vdW-DF2": 0.37, "RPBE": 0.4, "ωB97M-V": 0.33}], "agreement": {"margin": 0.03, "all methods but RPBE": {"on_each_member's_sign": {"agree": 3, "disagree": 0}, "on_each_pair's_order": {"agree": 3, "disagree": 0}}, "all methods": {"on_each_member's_sign": {"agree": 3, "disagree": 0}, "on_each_pair's_order": {"agree": 3, "disagree": 0}}, "HSE06-D3(BJ) against r²SCAN+rVV10": {"on_each_member's_sign": {"agree": 3, "disagree": 0}, "on_each_pair's_order": {"agree": 3, "disagree": 0}, "mean_difference": 0.01, "mean_absolute_difference_as_percent_of_the_mean_size": 3.3, "mean_absolute_difference_in_changes_between_members_as_percent_of_their_mean_size": 13.6}, "rev-vdW-DF2 against r²SCAN+rVV10": {"on_each_member's_sign": {"agree": 3, "disagree": 0}, "on_each_pair's_order": {"agree": 3, "disagree": 0}, "mean_difference": -0.0333, "mean_absolute_difference_as_percent_of_the_mean_size": 8.6, "mean_absolute_difference_in_changes_between_members_as_percent_of_their_mean_size": 29.5}, "ωB97M-V against r²SCAN+rVV10": {"on_each_member's_sign": {"agree": 3, "disagree": 0}, "on_each_pair's_order": {"agree": 3, "disagree": 0}, "mean_difference": -0.0333, "mean_absolute_difference_as_percent_of_the_mean_size": 6.7, "mean_absolute_difference_in_changes_between_members_as_percent_of_their_mean_size": 25.0}, "RPBE against r²SCAN+rVV10": {"on_each_member's_sign": {"agree": 3, "disagree": 0}, "on_each_pair's_order": {"agree": 3, "disagree": 0}, "mean_difference": 0.0167, "mean_absolute_difference_as_percent_of_the_mean_size": 24.4, "mean_absolute_difference_in_changes_between_members_as_percent_of_their_mean_size": 111.4}}}, {"quantity": "the largest rise on the whole way from the reactants to the products, any desorption included, in eV", "methods_and_checks": ["A model of a step in thermal atomic layer etching. Materials and reagents are varied systematically, so this pair needn't be a known or workable etch. A star marks what is bound to the surface. Each gas is the one written molecule, though some would condense or form dimers, as those of Al and Ga do strongly. Plane-wave PAW DFT on slabs in the DFT code, with no zero-point terms. A learned potential proposed the structures, r²SCAN+rVV10 converged them, and any other method is a single point on those. This sort missed our check against the temperatures at which chlorosilanes begin to exchange Cl for F on fluoride powders, which tests only an order. Over 14 cases, the path's highest point over the free reagent in r²SCAN+rVV10 put 16 of 22 like pairs (73%) in the measured order, where the mark was 75% and chance gives 50%. No other reagent or sort of surface was tested. Si(CH₃)₄, which doesn't react, lay above SiCl₄ on 5 of the 5 fluorides that have both values, where the mark was 5 of 6. No single step's measured barrier was found. RPBE has no dispersion term, so can put a state that dispersion binds, as it does a large adsorbed molecule, far too high. The methods' agreement is therefore also counted without it. A search with twice the effort and another seed led DFT to a highest saddle or a product over 0.1 eV lower in 8 of 28 repeated cases (by up to 1.19 eV), and to another sort of outcome in 3. On bare oxides alone, it found a lower one in 4 of 7. "], "members": [{"member": "AlCl(CH₃)₂", "note": "F* + AlCl(CH₃)₂ → Cl* + AlF(CH₃)₂. Al goes to a terminal F that isn't bonded to that Hf atom. The Al–F bond is already made at the path's start, and its forming may have a barrier. In r²SCAN+rVV10 this path's own products lie 1.3 eV above the saddle. It runs up to products 0.2 eV above their lowest form. Its own record lists a doubt. ", "r²SCAN+rVV10": 2.16, "HSE06-D3(BJ)": 2.1, "rev-vdW-DF2": 1.87, "RPBE": 1.14, "ωB97M-V": 2.11}, {"member": "BCl₃", "note": "F* + BCl₃ → Cl* + BFCl₂. B goes to a bridging F of the same Hf atom. Its rise runs up to a product that has a lower form."}, {"member": "SiCl₄", "note": "F* + SiCl₄ → Cl* + SiFCl₃. Si goes to a terminal F that isn't bonded to that Hf atom.", "r²SCAN+rVV10": 0.86, "HSE06-D3(BJ)": 0.9, "rev-vdW-DF2": 0.9, "RPBE": 1.8, "ωB97M-V": 0.88}, {"member": "TiCl₄", "note": "F* + TiCl₄ → Cl* + TiFCl₃. Ti goes to a terminal F that isn't bonded to that Hf atom. The Ti–F bond is already made at the path's start, and its forming may have a barrier. In r²SCAN+rVV10 this path's own products lie 0.9 eV above the saddle. Its rise runs up to a product that has a lower form."}], "agreement": {"margin": 0.03, "all methods but RPBE": {"on_each_member's_sign": {"agree": 2, "disagree": 0}, "on_each_pair's_order": {"agree": 1, "disagree": 0}}, "all methods": {"on_each_member's_sign": {"agree": 2, "disagree": 0}, "on_each_pair's_order": {"agree": 0, "disagree": 1}}, "HSE06-D3(BJ) against r²SCAN+rVV10": {"on_each_member's_sign": {"agree": 2, "disagree": 0}, "on_each_pair's_order": {"agree": 1, "disagree": 0}, "mean_difference": -0.01, "mean_absolute_difference_as_percent_of_the_mean_size": 3.3, "mean_absolute_difference_in_changes_between_members_as_percent_of_their_mean_size": 7.7}, "rev-vdW-DF2 against r²SCAN+rVV10": {"on_each_member's_sign": {"agree": 2, "disagree": 0}, "on_each_pair's_order": {"agree": 1, "disagree": 0}, "mean_difference": -0.125, "mean_absolute_difference_as_percent_of_the_mean_size": 10.9, "mean_absolute_difference_in_changes_between_members_as_percent_of_their_mean_size": 25.4}, "ωB97M-V against r²SCAN+rVV10": {"on_each_member's_sign": {"agree": 2, "disagree": 0}, "on_each_pair's_order": {"agree": 1, "disagree": 0}, "mean_difference": -0.015, "mean_absolute_difference_as_percent_of_the_mean_size": 2.3, "mean_absolute_difference_in_changes_between_members_as_percent_of_their_mean_size": 5.4}, "RPBE against r²SCAN+rVV10": {"on_each_member's_sign": {"agree": 2, "disagree": 0}, "on_each_pair's_order": {"agree": 0, "disagree": 1}, "mean_difference": -0.04, "mean_absolute_difference_as_percent_of_the_mean_size": 64.9, "mean_absolute_difference_in_changes_between_members_as_percent_of_their_mean_size": 150.8}}}, {"quantity": "the saddle's energy from the gas, in eV", "methods_and_checks": ["A model of a step in thermal atomic layer etching. Materials and reagents are varied systematically, so this pair needn't be a known or workable etch. A star marks what is bound to the surface. Each gas is the one written molecule, though some would condense or form dimers, as those of Al and Ga do strongly. Plane-wave PAW DFT on slabs in the DFT code, with no zero-point terms. A learned potential proposed the structures, r²SCAN+rVV10 converged them, and any other method is a single point on those. This sort missed our check against the temperatures at which chlorosilanes begin to exchange Cl for F on fluoride powders, which tests only an order. Over 14 cases, the path's highest point over the free reagent in r²SCAN+rVV10 put 16 of 22 like pairs (73%) in the measured order, where the mark was 75% and chance gives 50%. No other reagent or sort of surface was tested. Si(CH₃)₄, which doesn't react, lay above SiCl₄ on 5 of the 5 fluorides that have both values, where the mark was 5 of 6. No single step's measured barrier was found. RPBE has no dispersion term, so can put a state that dispersion binds, as it does a large adsorbed molecule, far too high. The methods' agreement is therefore also counted without it. A search with twice the effort and another seed led DFT to a highest saddle or a product over 0.1 eV lower in 8 of 28 repeated cases (by up to 1.19 eV), and to another sort of outcome in 3. On bare oxides alone, it found a lower one in 4 of 7. "], "members": [{"member": "AlCl(CH₃)₂", "note": "F* + AlCl(CH₃)₂ → Cl* + AlF(CH₃)₂. Al goes to a terminal F that isn't bonded to that Hf atom. The Al–F bond is already made at the path's start, and its forming may have a barrier. In r²SCAN+rVV10 this path's own products lie 1.3 eV above the saddle. Its own record lists a doubt. Its saddle is very loose, or another motion's. ", "r²SCAN+rVV10": -1.03, "HSE06-D3(BJ)": -0.97, "rev-vdW-DF2": -0.78, "RPBE": 0.2, "ωB97M-V": -1.07}, {"member": "BCl₃", "note": "F* + BCl₃ → Cl* + BFCl₂. B goes to a bridging F of the same Hf atom. The path rises with no saddle."}, {"member": "SiCl₄", "note": "F* + SiCl₄ → Cl* + SiFCl₃. Si goes to a terminal F that isn't bonded to that Hf atom.", "r²SCAN+rVV10": 0.28, "HSE06-D3(BJ)": 0.32, "rev-vdW-DF2": 0.52, "RPBE": 1.8, "ωB97M-V": 0.27}, {"member": "TiCl₄", "note": "F* + TiCl₄ → Cl* + TiFCl₃. Ti goes to a terminal F that isn't bonded to that Hf atom. The Ti–F bond is already made at the path's start, and its forming may have a barrier. In r²SCAN+rVV10 this path's own products lie 0.9 eV above the saddle. Its own record lists a doubt. Its saddle is very loose, or another motion's. ", "r²SCAN+rVV10": -0.61, "HSE06-D3(BJ)": -0.55, "rev-vdW-DF2": -0.23, "RPBE": 1.11, "ωB97M-V": -0.69}], "agreement": {"margin": 0.03, "all methods but RPBE": {"on_each_member's_sign": {"agree": 3, "disagree": 0}, "on_each_pair's_order": {"agree": 3, "disagree": 0}}, "all methods": {"on_each_member's_sign": {"agree": 1, "disagree": 2}, "on_each_pair's_order": {"agree": 3, "disagree": 0}}, "HSE06-D3(BJ) against r²SCAN+rVV10": {"on_each_member's_sign": {"agree": 3, "disagree": 0}, "on_each_pair's_order": {"agree": 3, "disagree": 0}, "mean_difference": 0.0533, "mean_absolute_difference_as_percent_of_the_mean_size": 8.3, "mean_absolute_difference_in_changes_between_members_as_percent_of_their_mean_size": 1.5}, "rev-vdW-DF2 against r²SCAN+rVV10": {"on_each_member's_sign": {"agree": 3, "disagree": 0}, "on_each_pair's_order": {"agree": 3, "disagree": 0}, "mean_difference": 0.29, "mean_absolute_difference_as_percent_of_the_mean_size": 45.3, "mean_absolute_difference_in_changes_between_members_as_percent_of_their_mean_size": 10.7}, "ωB97M-V against r²SCAN+rVV10": {"on_each_member's_sign": {"agree": 3, "disagree": 0}, "on_each_pair's_order": {"agree": 3, "disagree": 0}, "mean_difference": -0.0433, "mean_absolute_difference_as_percent_of_the_mean_size": 6.8, "mean_absolute_difference_in_changes_between_members_as_percent_of_their_mean_size": 5.3}, "RPBE against r²SCAN+rVV10": {"on_each_member's_sign": {"agree": 1, "disagree": 2}, "on_each_pair's_order": {"agree": 3, "disagree": 0}, "mean_difference": 1.49, "mean_absolute_difference_as_percent_of_the_mean_size": 232.8, "mean_absolute_difference_in_changes_between_members_as_percent_of_their_mean_size": 37.4}}}, {"quantity": "the adsorption energy, in eV", "methods_and_checks": ["A model of a step in thermal atomic layer etching. Materials and reagents are varied systematically, so this pair needn't be a known or workable etch. A star marks what is bound to the surface. Each gas is the one written molecule, though some would condense or form dimers, as those of Al and Ga do strongly. Plane-wave PAW DFT on slabs in the DFT code, with no zero-point terms. A learned potential proposed the structures, r²SCAN+rVV10 converged them, and any other method is a single point on those. This sort missed our check against the temperatures at which chlorosilanes begin to exchange Cl for F on fluoride powders, which tests only an order. Over 14 cases, the path's highest point over the free reagent in r²SCAN+rVV10 put 16 of 22 like pairs (73%) in the measured order, where the mark was 75% and chance gives 50%. No other reagent or sort of surface was tested. Si(CH₃)₄, which doesn't react, lay above SiCl₄ on 5 of the 5 fluorides that have both values, where the mark was 5 of 6. No single step's measured barrier was found. RPBE has no dispersion term, so can put a state that dispersion binds, as it does a large adsorbed molecule, far too high. The methods' agreement is therefore also counted without it. A search with twice the effort and another seed led DFT to a highest saddle or a product over 0.1 eV lower in 8 of 28 repeated cases (by up to 1.19 eV), and to another sort of outcome in 3. On bare oxides alone, it found a lower one in 4 of 7. "], "members": [{"member": "AlCl(CH₃)₂", "note": "F* + AlCl(CH₃)₂ → Cl* + AlF(CH₃)₂. The gas is bound as an adduct, by its Al to the surface's F. Its own record lists a doubt.", "r²SCAN+rVV10": -1.84, "HSE06-D3(BJ)": -1.76, "rev-vdW-DF2": -1.5, "RPBE": -0.4, "ωB97M-V": -1.86}, {"member": "BCl₃", "note": "F* + BCl₃ → Cl* + BFCl₂. The gas is bound as an adduct, by its B to the surface's F. Its own record lists a doubt.", "r²SCAN+rVV10": -0.62, "HSE06-D3(BJ)": -0.54, "rev-vdW-DF2": -0.32, "RPBE": 0.81, "ωB97M-V": -0.65}, {"member": "SiCl₄", "note": "F* + SiCl₄ → Cl* + SiFCl₃.", "r²SCAN+rVV10": -0.59, "HSE06-D3(BJ)": -0.58, "rev-vdW-DF2": -0.38, "RPBE": 0.66, "ωB97M-V": -0.62}, {"member": "TiCl₄", "note": "F* + TiCl₄ → Cl* + TiFCl₃. The gas is bound as an adduct, by its Ti to the surface's F. A ligand has all but passed to the surface. Its own record lists a doubt.", "r²SCAN+rVV10": -1.04, "HSE06-D3(BJ)": -0.98, "rev-vdW-DF2": -0.6, "RPBE": 0.71, "ωB97M-V": -1.02}], "agreement": {"margin": 0.03, "all methods but RPBE": {"on_each_member's_sign": {"agree": 4, "disagree": 0}, "on_each_pair's_order": {"agree": 5, "disagree": 0, "too_close_to_tell": 1}}, "all methods": {"on_each_member's_sign": {"agree": 1, "disagree": 3}, "on_each_pair's_order": {"agree": 4, "disagree": 1, "too_close_to_tell": 1}}, "HSE06-D3(BJ) against r²SCAN+rVV10": {"on_each_member's_sign": {"agree": 4, "disagree": 0}, "on_each_pair's_order": {"agree": 5, "disagree": 0, "too_close_to_tell": 1}, "mean_difference": 0.0575, "mean_absolute_difference_as_percent_of_the_mean_size": 5.6, "mean_absolute_difference_in_changes_between_members_as_percent_of_their_mean_size": 5.5}, "rev-vdW-DF2 against r²SCAN+rVV10": {"on_each_member's_sign": {"agree": 4, "disagree": 0}, "on_each_pair's_order": {"agree": 5, "disagree": 0, "too_close_to_tell": 1}, "mean_difference": 0.323, "mean_absolute_difference_as_percent_of_the_mean_size": 31.5, "mean_absolute_difference_in_changes_between_members_as_percent_of_their_mean_size": 17.5}, "ωB97M-V against r²SCAN+rVV10": {"on_each_member's_sign": {"agree": 4, "disagree": 0}, "on_each_pair's_order": {"agree": 5, "disagree": 0, "too_close_to_tell": 1}, "mean_difference": -0.015, "mean_absolute_difference_as_percent_of_the_mean_size": 2.4, "mean_absolute_difference_in_changes_between_members_as_percent_of_their_mean_size": 3.8}, "RPBE against r²SCAN+rVV10": {"on_each_member's_sign": {"agree": 1, "disagree": 3}, "on_each_pair's_order": {"agree": 4, "disagree": 1, "too_close_to_tell": 1}, "mean_difference": 1.47, "mean_absolute_difference_as_percent_of_the_mean_size": 143.5, "mean_absolute_difference_in_changes_between_members_as_percent_of_their_mean_size": 36.2}}}, {"quantity": "the reaction energy, in eV", "methods_and_checks": ["A model of a step in thermal atomic layer etching. Materials and reagents are varied systematically, so this pair needn't be a known or workable etch. A star marks what is bound to the surface. Each gas is the one written molecule, though some would condense or form dimers, as those of Al and Ga do strongly. Plane-wave PAW DFT on slabs in the DFT code, with no zero-point terms. A learned potential proposed the structures, r²SCAN+rVV10 converged them, and any other method is a single point on those. This sort missed our check against the temperatures at which chlorosilanes begin to exchange Cl for F on fluoride powders, which tests only an order. Over 14 cases, the path's highest point over the free reagent in r²SCAN+rVV10 put 16 of 22 like pairs (73%) in the measured order, where the mark was 75% and chance gives 50%. No other reagent or sort of surface was tested. Si(CH₃)₄, which doesn't react, lay above SiCl₄ on 5 of the 5 fluorides that have both values, where the mark was 5 of 6. No single step's measured barrier was found. RPBE has no dispersion term, so can put a state that dispersion binds, as it does a large adsorbed molecule, far too high. The methods' agreement is therefore also counted without it. A search with twice the effort and another seed led DFT to a highest saddle or a product over 0.1 eV lower in 8 of 28 repeated cases (by up to 1.19 eV), and to another sort of outcome in 3. On bare oxides alone, it found a lower one in 4 of 7. "], "members": [{"member": "AlCl(CH₃)₂", "note": "F* + AlCl(CH₃)₂ → Cl* + AlF(CH₃)₂. The surface after is in the lowest form that was found with the ligand on that atom, and not the path's own. Its own record lists a doubt.", "r²SCAN+rVV10": 0.15, "rev-vdW-DF2": 0.16, "RPBE": 0.4, "HSE06-D3(BJ)": 0.12, "ωB97M-V": 0.1}, {"member": "BCl₃", "note": "F* + BCl₃ → Cl* + BFCl₂. The surface after is in the lowest form that was found with the ligand on that atom, and not the path's own. Its own record lists a doubt.", "r²SCAN+rVV10": -0.24, "rev-vdW-DF2": -0.16, "RPBE": 0.07, "HSE06-D3(BJ)": -0.28, "ωB97M-V": -0.3}, {"member": "SiCl₄", "note": "F* + SiCl₄ → Cl* + SiFCl₃. The surface after is in the lowest form that was found with the ligand on that atom, and not the path's own.", "r²SCAN+rVV10": -0.18, "rev-vdW-DF2": -0.08, "RPBE": 0.15, "HSE06-D3(BJ)": -0.17, "ωB97M-V": -0.21}, {"member": "TiCl₄", "note": "F* + TiCl₄ → Cl* + TiFCl₃. The surface after is in the lowest form that was found with the ligand on that atom, and not the path's own. Its own record lists a doubt.", "r²SCAN+rVV10": 0.15, "rev-vdW-DF2": 0.19, "RPBE": 0.36, "HSE06-D3(BJ)": 0.12, "ωB97M-V": 0.07}], "agreement": {"margin": 0.03, "all methods but RPBE": {"on_each_member's_sign": {"agree": 4, "disagree": 0}, "on_each_pair's_order": {"agree": 5, "disagree": 0, "too_close_to_tell": 1}}, "all methods": {"on_each_member's_sign": {"agree": 2, "disagree": 2}, "on_each_pair's_order": {"agree": 5, "disagree": 0, "too_close_to_tell": 1}}, "rev-vdW-DF2 against r²SCAN+rVV10": {"on_each_member's_sign": {"agree": 4, "disagree": 0}, "on_each_pair's_order": {"agree": 5, "disagree": 0, "too_close_to_tell": 1}, "mean_difference": 0.0575, "mean_absolute_difference_as_percent_of_the_mean_size": 31.9, "mean_absolute_difference_in_changes_between_members_as_percent_of_their_mean_size": 20.7}, "HSE06-D3(BJ) against r²SCAN+rVV10": {"on_each_member's_sign": {"agree": 4, "disagree": 0}, "on_each_pair's_order": {"agree": 5, "disagree": 0, "too_close_to_tell": 1}, "mean_difference": -0.0225, "mean_absolute_difference_as_percent_of_the_mean_size": 15.3, "mean_absolute_difference_in_changes_between_members_as_percent_of_their_mean_size": 10.0}, "ωB97M-V against r²SCAN+rVV10": {"on_each_member's_sign": {"agree": 4, "disagree": 0}, "on_each_pair's_order": {"agree": 5, "disagree": 0, "too_close_to_tell": 1}, "mean_difference": -0.055, "mean_absolute_difference_as_percent_of_the_mean_size": 30.6, "mean_absolute_difference_in_changes_between_members_as_percent_of_their_mean_size": 10.7}, "RPBE against r²SCAN+rVV10": {"on_each_member's_sign": {"agree": 2, "disagree": 2}, "on_each_pair's_order": {"agree": 5, "disagree": 0, "too_close_to_tell": 1}, "mean_difference": 0.275, "mean_absolute_difference_as_percent_of_the_mean_size": 152.8, "mean_absolute_difference_in_changes_between_members_as_percent_of_their_mean_size": 28.0}}}]}